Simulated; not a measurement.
{"material": "amorphous Al₅₆Si₄₄ oxide", "family": "silicate glasses and oxynitrides", "design": {"base": "Si", "second": "Al", "second_percent": 56, "third": null, "third_percent": 0, "fourth": null, "fourth_percent": 0, "nitrogen": 0}, "nominal_atomic_percent": {"Al": 20.59, "O": 63.24, "Si": 16.18}, "method": "One cell of this glass, which learned potentials quenched from the melt and DFT then relaxed. One cell's values scatter about the glass's. Springs kept the hot anions from pairing. So fast a quench leaves more disorder than a real glass has, and the composition may really crystallise or unmix. VASP then calculated the cells in r²SCAN+rVV10 at one k-point, without spin. A cell counts as relaxed if no force is over 0.15 eV/Å. A learned potential proposes how the ions follow a strain or a field, and directions in which it slides are pinned. That can leave one cell's modulus a fifth too high. The moduli are Voigt's averages, an upper bound. Neighbours are counted within 1.32 times the cation's usual distance to its three nearest anions, and their means are over the cations. The mean bond length averages each kind of bond's median. The formation energy is from the elements' crystals and molecules, whose runs had their own cutoff and k-meshes, with no correction. The electrons' responses are plain r²SCAN's. The spectrum is of independent electrons on a finer mesh, with the empty bands raised by HSE06's shift. Tauc's line is fitted where α is 30,000 to 200,000 per cm, and no gap is given where it ends well below the cells' lowest transitions. The index is at 633 nm, from ε∞ in a finite field, with that spectrum's dispersion.", "check_against_measurements": {"summary": "Against measurements on dense films and bulk glasses of oxides and oxynitrides, this method's mean error, and its root-mean-square error in a change, were: density 1% low and 5% (45 cases); Young's modulus 18% low and 21% (29 cases); index 1% high and 3% (34 cases); dielectric constant κ 3% low and 37% (76 cases); Tauc gap 13% low and 23% (31 cases, and 1 with no value). Over amorphous materials of all sorts, they were 1% high and 2% for 50 bond lengths, and 1% high and 13% for 53 coordination numbers. No formation energy or thermal conductivity was compared.", "properties": {"density": {"bar": "met", "least_change_taken_as_resolved": "12%"}, "Young's modulus": {"bar": "missed, with an error in a change of 21% (23% among films), against a bar of 11% and 64% for predicting no change", "least_change_taken_as_resolved": "26%"}, "refractive index": {"bar": "missed, with an error in a change of 4.1% among films, against a bar of 3.5% and 19% for predicting no change", "least_change_taken_as_resolved": "7%"}, "dielectric constant κ": {"bar": "missed, with an error in a change of 37% (45% among films), against a bar of 15% and 90% for predicting no change", "least_change_taken_as_resolved": "45%"}, "Tauc gap": {"bar": "missed, with an error in a change of 23%, against a bar of 9% and 39% for predicting no change", "least_change_taken_as_resolved": "26%"}, "mean bond length": {"bar": "missed, with an error in a change of 2.7% among films, against a bar of 2% and 22% for predicting no change", "least_change_taken_as_resolved": "4%"}, "mean coordination number": {"bar": "missed, with an error in a change of 13% (15% among films), against a bar of 10% and 69% for predicting no change", "least_change_taken_as_resolved": "17%"}}}, "atoms_in_the_cell": {"Al": 20, "O": 62, "Si": 16}, "density_g_per_cm3": 2.76, "youngs_modulus_gpa": 104.402, "mean_coordination": 4.25, "mean_bond_length_angstrom": 1.73, "formation_energy_ev_per_atom": -3.048, "static_dielectric_constant": 6.612, "refractive_index": 1.591, "tauc_gap_ev": 6.126, "bulk_modulus_gpa": 70.376, "shear_modulus_gpa": 41.669, "electronic_dielectric_constant": 2.498, "hse06_gap_between_levels_at_gamma_ev": 5.816, "failures": [], "structure_from_the_learned_potential": {"cubic_cell_side_angstrom": 10.62, "positions_angstrom": {"Al": [[3.311, 7.586, 0.221], [9.026, 1.029, 10.436], [4.728, 2.691, 6.84], [8.208, 4.72, 4.077], [8.92, 9.829, 6.395], [1.041, 9.144, 4.429], [4.443, 2.219, 2.763], [9.531, 7.432, 2.583], [5.495, 5.598, 5.972], [3.532, 7.984, 4.804], [1.083, 1.801, 5.455], [3.979, 2.629, 9.893], [3.234, 4.63, 4.576], [1.6, 6.943, 2.784], [6.963, 7.593, 4.89], [6.147, 0.915, 0.832], [1.981, 3.331, 8.052], [3.676, 10.557, 8.142], [6.254, 8.585, 7.696], [8.453, 7.422, 8.633]], "O": [[3.858, 1.031, 6.677], [6.208, 2.042, 7.415], [2.031, 8.28, 5.782], [6.115, 7.718, 3.374], [6.755, 7.763, 9.206], [2.984, 6.937, 9.278], [8.54, 3.58, 6.63], [4.235, 1.477, 4.256], [8.08, 8.79, 7.513], [7.958, 0.62, 3.53], [1.778, 2.794, 9.76], [4.96, 7.648, 0.485], [7.663, 3.543, 9.061], [0.26, 6.897, 1.474], [10.129, 2.264, 4.861], [8.511, 3.464, 2.34], [8.565, 5.858, 7.948], [3.77, 3.136, 8.245], [7.02, 5.723, 4.957], [0.847, 5.625, 9.826], [3.465, 0.798, 9.743], [8.801, 8.973, 2.301], [4.291, 0.874, 1.491], [4.329, 9.518, 5.089], [8.188, 8.973, 4.886], [7.945, 1.27, 1.184], [7.337, 7.398, 0.968], [3.829, 3.945, 2.932], [3.019, 6.247, 1.549], [6.353, 9.881, 0.358], [1.779, 5.519, 3.842], [7.932, 0.935, 9.14], [8.459, 0.862, 6.259], [6.128, 2.2, 2.315], [5.665, 5.471, 1.971], [2.507, 8.344, 3.376], [10.607, 9.471, 6.515], [2.783, 9.227, 0.582], [1.246, 2.139, 7.11], [5.129, 9.709, 8.189], [1.996, 0.285, 4.93], [4.05, 3.929, 0.438], [1.792, 1.074, 1.093], [9.382, 5.058, 0.533], [10.111, 2.507, 0.43], [0.159, 7.654, 3.781], [9.527, 7.509, 9.968], [5.946, 7.504, 6.338], [6.193, 4.84, 7.38], [8.212, 6.18, 2.862], [2.21, 9.689, 8.02], [4.046, 6.273, 4.989], [4.492, 3.971, 5.654], [0.799, 7.393, 7.903], [1.95, 5.008, 7.592], [7.661, 2.903, 4.394], [5.734, 2.013, 10.056], [10.606, 0.502, 9.898], [0.473, 3.878, 2.344], [1.795, 3.34, 4.688], [10.344, 10.255, 4.003], [9.898, 4.876, 4.462]], "Si": [[3.637, 0.333, 5.186], [9.794, 3.784, 1.396], [10.297, 6.309, 0.034], [4.132, 4.985, 1.633], [7.693, 2.046, 2.788], [1.72, 6.237, 8.589], [0.881, 1.689, 10.509], [3.064, 0.156, 0.615], [8.849, 9.9, 3.589], [6.689, 6.705, 2.263], [0.653, 4.29, 3.929], [6.324, 8.314, 0.079], [7.735, 4.51, 7.731], [6.897, 2.114, 8.842], [8.703, 2.31, 5.631], [1.274, 8.748, 7.168]]}}, "structure_relaxed_by_dft": {"cubic_cell_side_angstrom": 10.603, "positions_angstrom": {"Al": [[3.292, 7.57, 0.215], [9.008, 1.024, 10.419], [4.715, 2.675, 6.823], [8.196, 4.718, 4.07], [8.923, 9.804, 6.363], [1.023, 9.142, 4.459], [4.42, 2.231, 2.744], [9.519, 7.42, 2.597], [5.492, 5.591, 5.968], [3.547, 7.976, 4.783], [1.08, 1.795, 5.444], [3.962, 2.619, 9.878], [3.234, 4.629, 4.578], [1.595, 6.945, 2.797], [6.952, 7.588, 4.877], [6.128, 0.915, 0.835], [1.976, 3.312, 8.035], [3.66, 10.537, 8.13], [6.26, 8.584, 7.678], [8.459, 7.417, 8.629]], "O": [[3.853, 1.022, 6.667], [6.203, 2.046, 7.391], [2.071, 8.25, 5.783], [6.114, 7.717, 3.357], [6.758, 7.762, 9.184], [2.978, 6.918, 9.25], [8.527, 3.579, 6.63], [4.211, 1.491, 4.239], [8.095, 8.771, 7.492], [7.923, 0.617, 3.526], [1.779, 2.79, 9.748], [4.943, 7.637, 0.468], [7.654, 3.526, 9.062], [0.266, 6.873, 1.493], [10.113, 2.271, 4.848], [8.492, 3.465, 2.348], [8.586, 5.842, 7.972], [3.761, 3.119, 8.227], [7.008, 5.719, 4.946], [0.846, 5.613, 9.817], [3.444, 0.792, 9.725], [8.79, 8.954, 2.278], [4.28, 0.876, 1.483], [4.346, 9.51, 5.07], [8.18, 8.961, 4.862], [7.927, 1.275, 1.182], [7.322, 7.371, 0.952], [3.817, 3.95, 2.937], [3.009, 6.237, 1.543], [6.343, 9.864, 0.367], [1.781, 5.516, 3.846], [7.918, 0.915, 9.119], [8.462, 0.853, 6.251], [6.105, 2.207, 2.307], [5.653, 5.458, 1.973], [2.504, 8.342, 3.374], [0.017, 9.424, 6.416], [2.756, 9.206, 0.578], [1.235, 2.114, 7.104], [5.116, 9.689, 8.178], [1.99, 0.278, 4.928], [4.037, 3.9, 0.451], [1.783, 1.078, 1.106], [9.36, 5.056, 0.536], [10.087, 2.502, 0.432], [0.157, 7.65, 3.799], [9.53, 7.523, 9.969], [5.943, 7.504, 6.325], [6.194, 4.863, 7.388], [8.204, 6.169, 2.856], [2.191, 9.675, 8.011], [4.055, 6.265, 4.976], [4.493, 3.967, 5.654], [0.781, 7.374, 7.884], [1.93, 4.987, 7.568], [7.64, 2.901, 4.396], [5.714, 1.997, 10.032], [10.588, 0.49, 9.888], [0.471, 3.873, 2.349], [1.797, 3.334, 4.692], [10.331, 10.261, 3.958], [9.881, 4.883, 4.464]], "Si": [[3.638, 0.334, 5.169], [9.774, 3.782, 1.4], [10.284, 6.306, 0.045], [4.119, 4.976, 1.631], [7.668, 2.048, 2.786], [1.707, 6.217, 8.567], [0.875, 1.686, 10.496], [3.05, 0.152, 0.617], [8.832, 9.892, 3.56], [6.682, 6.689, 2.253], [0.653, 4.288, 3.939], [6.313, 8.3, 0.073], [7.731, 4.508, 7.741], [6.883, 2.099, 8.827], [8.686, 2.309, 5.629], [1.286, 8.715, 7.144]]}}, "run_times": ["melt and quench on the learned potential PET-MAD-S 1.6 (with VASP's single points, to correct its pressure), 5 runs (98 atoms): 3,526 to 5,509 s each on 4 vCPUs (AMD EPYC, Intel Xeon).", "r²SCAN+rVV10 relaxation in VASP, 6 runs (98 to 103 atoms): 179 to 412 s each on 16 vCPUs (AMD EPYC, Intel Xeon).", "r²SCAN response to a field in VASP, 4 runs (98 to 103 atoms): 482 to 956 s each on 16 vCPUs (AMD EPYC, Intel Xeon).", "r²SCAN+rVV10 force constants in VASP, 4 runs (98 to 103 atoms): 470 to 578 s each on 16 vCPUs (AMD EPYC).", "r²SCAN+rVV10 elastic constants in VASP, 6 runs (98 to 103 atoms): 525 to 834 s each on 16 vCPUs (AMD EPYC).", "HSE06 levels in VASP, 4 runs (98 to 103 atoms): 80 to 139 s each on 16 vCPUs (AMD EPYC, Intel Xeon).", "r²SCAN optical spectrum in VASP, 4 runs (98 to 103 atoms): 331 to 676 s each on 16 vCPUs (AMD EPYC, Intel Xeon).", "melt and quench on the learned potential PET-MAD-S 1.6 (103 atoms): 5,330 s on 4 vCPUs (AMD EPYC)."]}